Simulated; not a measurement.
{"formula": "Cr3O8", "space_group": "Pnnm", "property": "magnetic ordering temperature, exchange couplings and magnons", "method": {"name": "r²SCAN+U (U = 1 eV on Cr) fit to collinear orders' energies, with a classical Monte Carlo", "program": "The DFT code and UppASD 6.0.2", "known_error": "On oxides and fluorides with a U it was mostly too low, and came within a quarter of the measured ordering temperature for 7 of 9 in our first test but only 1 of 11 in a second, where it gave 0.1 to 2 times the measured one, and it was far too high for a ferromagnetic iodide."}, "notes": ["The couplings are from the energies of collinear orders, with the relaxed crystal held. 16 runs were made, in cells of up to 44 atoms. The k-meshes have 32 to 72 points.", "The Curie–Weiss temperature is much rougher than an ordering temperature, and can have the wrong sign where couplings compete.", "A coupling's neighbours are the number of such pairs that an atom of its first site has, on average.", "With the same couplings, quantum spins S would have mean-field and Curie–Weiss temperatures (S + 1)/S times as large as these classical ones.", "With a U the couplings and magnons may still be too strong. Classical spins order too low, which can hide that in the temperature.", "An element's sites are numbered as they come in the structure.", "The remaining notes are on the crystal's structure and ground state.", "r²SCAN+U can choose the wrong magnetic order, or give one to a crystal that really has none."], "caution": "Some of these results are doubtful; see the notes after them.", "structure": {"cell": {"a": 7.147, "b": 7.988, "c": 5.355}, "sites": [["Cr", "2a", 0, 0, 0], ["Cr", "4g", 0.3042, 0.3195, 0], ["O", "4g", 0.0971, 0.2259, 0], ["O", "4g", 0.4636, 0.1876, 0], ["O", "8h", 0.1743, 0.943, 0.246]], "relaxed_in": "r²SCAN+U (U = 1 eV on Cr)", "starting_structure": "a calculated one from the Alexandria database"}, "values": {"curie_temperature_K": 36, "mean_field_temperature_K": 46, "curie_weiss_temperature_K": 46, "model_keeps_the_order": true, "magnon_bandwidth_meV": 23, "spin_wave_stiffness_meV_Å2": 68, "exchange_stiffness_pJ_per_m": 0.36, "mean_spins_with_what_they_induce_μB": {"Cr1": 2.0}, "chief_couplings": [{"pair": "Cr1–Cr1", "distance_Å": 5.36, "neighbours": 2, "J_meV": 0.24}, {"pair": "Cr1–Cr1", "distance_Å": 5.99, "neighbours": 8, "J_meV": 1.43}]}, "ground_state": {"method": "r²SCAN+U", "program": "dft", "energy_above_hull_meV_per_atom": 54, "magnetic_order": "ferromagnetic"}, "notes_on_the_results": {"notes": ["They are fitted to E = −Σ J e·e over pairs of unit vectors, so a positive J favours parallel spins. There are 5 couplings, out to 8.9 Å, which take in those of longer bonds. Of the couplings, 3 are too small to tell from none, and taken as none. The fit misses the energies by 0.12 meV per spin, where those energies span 12 meV per spin. So large a misfit could hide weak couplings that matter, so the results are rough.", "All of one atom's couplings add up to: Cr1 +11.9 meV.", "In the model this order is stable against every small turn, so no spiral, canting or other order lies lower.", "The magnons are from linear spin-wave theory without anisotropy. Their stiffness is the geometric mean of three principal values that run from 48 to 91 meV Å².", "The remaining notes are on the crystal's structure and ground state.", "In our tests on oxides of tetravalent or pentavalent Cr, so narrow a gap in r²SCAN with a U was typically a quarter of HSE06's. So it may be several times too narrow, though the only one that we could set against measurement was too wide."]}, "run_times": {"this_property": ["r²SCAN+U single point, 16 runs (spin-polarised): from 12 s (22 atoms, 72 k-points) to 47 s (44 atoms, 36 k-points) on 16 vCPUs (AMD EPYC), summing to 8.0 min.", "UppASD, classical Heisenberg Monte Carlo temperature scan with the model's ground state and spin waves (2 spins and 10 couplings per cell, supercells of some thousands of spins): 25 s on 16 vCPUs (AMD EPYC).", "Together these used 2.2 vCPU-hours."]}}